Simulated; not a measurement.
{"formula": "Bi2Mo3O12", "space_group": "P2_1/c", "property": "the electronic and static permittivities, Born charges and optical vibrations at Γ", "method": {"name": "the dielectric response, starting from the crystal as relaxed in PBE+D3", "program": "our DFT code", "run_in": "PBE+D3", "as_run": ["Our DFT code calculated the response to a field and the vibrations at Γ by perturbation theory in PBE+D3, for the relaxed crystal."], "by_quantity": ["birefringence: PBE+D3, of the electrons alone, at long wavelengths; in size", "refractive index: PBE+D3, of the electrons alone, at long wavelengths"], "in_general": "Perturbation theory gives the electronic permittivity and, except in most magnets, the Born charges. Where it can't take the ground state's functional, another stands in. Harmonic vibrations give the ions' part. Against measurements, r²SCAN's electronic permittivity was typically 5% off (HSE06's 2%), at worst 31% high or 66% low, and the top frequency 3%. Across 120 crystals, r²SCAN's static permittivity was typically 4% off below 20, and 21% above. Our DFT code gives the electrons' response and force constants. A repeat uses VASP. Our own scripts take slopes where runs give only forces or Berry phases, impose symmetry and sum rules, find the modes, and apply Gonze and Lee's formulas."}, "notes": ["Our DFT code calculated the response to a field and the vibrations at Γ by perturbation theory in PBE+D3, for the relaxed crystal."], "caution": "Some of these results are doubtful; see the notes after them.", "values": {"electronic_permittivity": 5.29, "static_permittivity": 28.7, "refractive_index": 2.301, "birefringence": 0.124, "lowest_optical_vibration_at_Γ_in_cm⁻¹": 42, "highest_vibration_at_Γ_without_the_longitudinal_shift_in_cm⁻¹": 952, "highest_vibration_at_Γ_with_the_longitudinal_shift_in_cm⁻¹": 952}, "structure": {"cell": {"a": 7.526, "b": 11.762, "c": 11.82, "beta": 109.25}, "sites": [["Bi", "4e", 0.0974, 0.1339, 0.4276], ["Bi", "4e", 0.259, 0.6239, 0.7406], ["Mo", "4e", 0.0716, 0.632, 0.411], ["Mo", "4e", 0.2423, 0.1088, 0.7647], ["Mo", "4e", 0.4131, 0.6292, 0.0841], ["O", "4e", 0.07, 0.1945, 0.8061], ["O", "4e", 0.0541, 0.0542, 0.2261], ["O", "4e", 0.1045, 0.2201, 0.0668], ["O", "4e", 0.1725, 0.5573, 0.5504], ["O", "4e", 0.124, 0.0437, 0.6197], ["O", "4e", 0.2292, 0.7066, 0.1245], ["O", "4e", 0.2386, 0.7258, 0.3885], ["O", "4e", 0.2929, 0.5427, 0.9585], ["O", "4e", 0.3192, 0.0052, 0.8714], ["O", "4e", 0.4049, 0.1971, 0.4561], ["O", "4e", 0.4772, 0.0384, 0.2966], ["O", "4e", 0.4421, 0.1877, 0.7586]], "relaxed_in": "PBE+D3", "starting_structure": "a calculated one from the Materials Project"}, "notes_on_the_results": {"notes": ["Electronic permittivity ε∞, with the ions held: 5.00 along b, and from 5.32 to 5.57 in the plane of a and c, with a mean of 5.29. Well below the gap and above the vibrations, the mean gives a refractive index of 2.301, and the birefringence is 0.124.", "Born charges in e, as means over directions, with their range over an element's sites: Bi +5.71 to +5.74, Mo +4.77 to +5.15, O −2.78 to −1.27.", "Static permittivity, with the ions free and the cell held: 28.1 along b, and from 25.4 to 32.6 in the plane of a and c, with a mean of 28.7. Of the 23.4 that the ions add to the mean, 3.68 comes from the vibration at 86 cm⁻¹ (kinetic energy 38% Mo, 32% Bi and 30% O). The lowest vibration that adds 0.1 or more is at 48 cm⁻¹ (72% Bi, 14% O and 14% Mo), and adds 0.63. The polar vibrations' mean frequency, weighted by what each adds and taken over inverse squares, is 90 cm⁻¹.", "Optical vibrations at Γ, without the longitudinal shift, run from 42 to 952 cm⁻¹, and number 201. The lowest one's kinetic energy is 61% Bi, 24% Mo and 16% O, and the highest one's 87% O and 13% Mo. With the field that a long polar wave brings, the polar vibrations reach 951 cm⁻¹ at most, so the highest frequency is still the 952 of one that isn't polar."], "on_the_method": {"caveats": ["D3's coefficients change steeply with this crystal's size, which may have given it a false cell, energy, modulus or magnetic order."]}}, "run_times": {"this_calculation": ["Our DFT code, PBE+D3 DFPT Γ-point phonons, permittivity and Born charges with their ground state (68 atoms, 20 k-points, 256-point k-mesh for the field's response in a reduced basis): 69 min on 32 vCPUs (AMD EPYC)."]}}